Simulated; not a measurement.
{"formula": "K2ThIrO6", "space_group": "Fm-3m", "property": "Bader charges", "method": {"name": "r²SCAN, with Bader's analysis of the density", "program": "our DFT code", "known_error": "In our tests on over 100 crystals, our DFT code's and VASP's mean charges of an element differed by 0.01 e in the median, and by about 0.3 e at most, in perchlorates, where our DFT code's match a calculation with all the electrons."}, "notes": ["A Bader charge is not an oxidation state: in a salt it's usually smaller, and in an alloy it also counts how the atoms share the space.", "Our own script averages the atoms' charges, and gives any maximum of the density on a bond between two like atoms of a non-metal or metalloid to those atoms.", "The values leave out spin–orbit coupling.", "The remaining notes are on the crystal's structure and ground state.", "The ground state's two gaps alone don't show whether spin–orbit coupling has inverted the bands.", "The magnetic orders were compared without spin–orbit coupling, which is strong on Ir, and can change which is lowest.", "r²SCAN can choose the wrong magnetic order, or give one to a crystal that really has none."], "caution": "The crystal's structure or ground state is in some doubt; see the notes after the results.", "structure": {"cell": {"a": 8.415}, "sites": [["K", "8c", 0.25, 0.25, 0.25], ["Th", "4a", 0, 0, 0], ["Ir", "4b", 0.5, 0.5, 0.5], ["O", "24e", 0.2714, 0, 0]], "relaxed_in": "r²SCAN", "starting_structure": "a calculated one from the Alexandria database"}, "values": {"mean_charges_e": {"K": 0.85, "Th": 2.73, "Ir": 2.36, "O": -1.13}, "mean_basin_volumes_Å3": {"K": 17.7, "Th": 17.7, "Ir": 10.4, "O": 14.2}}, "ground_state": {"method": "r²SCAN", "program": "our DFT code", "energy_above_hull_meV_per_atom": 28, "magnetic_order": "antiferromagnetic"}, "notes_on_the_results": {"notes": ["The remaining notes are on the crystal's structure and ground state.", "Without a U, the gap in r²SCAN of a compound with moments on an open d shell can be several times too narrow."]}, "run_times": {"this_property": ["Our DFT code, r²SCAN single point with Bader charges (20 atoms, 150 k-points, spin-polarised): 20 s on 16 vCPUs (AMD EPYC)."]}}